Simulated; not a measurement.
{"formula": "MnNi", "space_group": "Pm-3m", "property": "relaxed structure and ground state", "method": {"name": "PBE0", "program": "dft", "in_general": "The crystal is relaxed with density functional theory in a plane-wave PAW code, using PBE0, a hybrid functional with a quarter of exact exchange, with spin. DFT starts from a learned potential's guess (PET-MAD or PET-OMat) where that lies near the starting structure, and from the starting structure too where the guess goes far. A few collinear magnetic orders are tried wherever a moment survives, and the relaxation keeps the starting symmetry unless such an order lowers it. All this is at 0 K, for perfectly ordered crystals, without zero-point energy, spin–orbit coupling, a Hubbard U or long-range dispersion forces. Here r²SCAN relaxes each crystal first and searches its magnetic orders. PBE0 then relaxes it again on a coarser k-mesh, and its energy is corrected to the usual mesh by the change that r²SCAN shows between the two. In HSE06, where we tested it, that leaves an error of about 2 meV per atom in an insulator, and up to 20 in a metal. Where both functionals give a crystal no moments and a gap of over 0.15 eV, and r²SCAN shows that the coarser mesh displaces its structure, that is corrected in the same way.", "caveats": ["Elemental Ni's magnetic order and energy are in doubt, since its d orbitals have several states. In our tests in HSE06, a ferromagnet of lower symmetry lay 0.05 eV per atom below the cubic one that was compared.", "In a magnetic alloy or element, PBE0 has several states of the d orbitals, and one of lower symmetry may lie below this one. In our tests in HSE06 one did in four of eight such metals, by 0.04 to 0.21 eV per atom. Opposed spins can themselves lower the symmetry and reach such a state, so the difference between the two orders may be off by as much."]}, "notes": ["In a magnetic alloy or element, PBE0 has several states of the d orbitals, and one of lower symmetry may lie below this one. In our tests in HSE06 one did in four of eight such metals, by 0.04 to 0.21 eV per atom. Opposed spins can themselves lower the symmetry and reach such a state, so the difference between the two orders may be off by as much.", "PBE0 began from r²SCAN's result, and ran on a coarser k-mesh. Its energy is corrected to the usual mesh by the change that r²SCAN shows between the two, which in a metal leaves it uncertain by 5 to 20 meV per atom.", "Elemental Ni's magnetic order and energy are in doubt, since its d orbitals have several states. In our tests in HSE06, a ferromagnet of lower symmetry lay 0.05 eV per atom below the cubic one that was compared."], "structure": {"cell": {"a": 2.958}, "sites": [["Mn", "1a", 0, 0, 0], ["Ni", "1b", 0.5, 0.5, 0.5]], "relaxed_in": "PBE0", "starting_structure": "a calculated one from the Open Quantum Materials Database", "before_relaxation": {"space_group": "P4/mmm", "cell": {"a": 2.703, "c": 3.289}, "sites": [["Mn", "1a", 0, 0, 0], ["Ni", "1d", 0.5, 0.5, 0.5]]}}, "values": {"volume_Å3_per_atom": 12.94, "density_g_per_cm3": 7.29, "formation_energy_eV_per_atom": -0.452, "band_gap_eV": 0.0, "magnetic_order": "ferromagnetic", "net_spin_moment_μB_per_formula_unit": 5.0, "largest_atomic_spin_moment_μB": 3.99}, "notes_on_the_results": {"notes": ["Relaxed MnNi: space group Pm-3m, 2 atoms in the primitive cell, 12.94 Å³ per atom, 7.29 g/cm³", "The crystal began in space group P4/mmm with 2 atoms in the primitive cell, and ended within 0.03 Å of this higher symmetry.", "Neighbours: Mn has 8 Ni at 2.56 Å and 6 Mn at 2.96 Å. Ni has 8 Mn at 2.56 Å and 6 Ni at 2.96 Å.", "DFT ends in this structure both from the starting structure and from a learned potential's guess. Those two relaxations were in r²SCAN, from whose result PBE0 went on.", "Formation energy: −0.452 eV per atom, from antiferromagnetic δ-Mn (space group Im-3m, not its usual form) and fcc Ni (space group Fm-3m, antiferromagnetic in the lowest state that our search found in PBE0, unlike the real metal).", "Magnetism: ferromagnetic, with a net moment of 5.00 μB per formula unit (μ₀M = 2.251 T). The moments within atomic spheres, whose radii are about 0.4 of each atom's shortest bond and so grow with it, are Mn 3.99, Ni 1.11 μB. r²SCAN searched the magnetic orders from 11 collinear starts, and its best with opposed spins was then relaxed in PBE0 too. In PBE0 that lies 191 meV per Mn or Ni atom above parallel spins, give or take 20 on these k-meshes. In r²SCAN itself, the best order with opposed spins lies 138 meV per Mn or Ni atom above parallel spins.", "r²SCAN had relaxed the crystal to 12.46 Å³ per atom.", "The first relaxation, in r²SCAN, raised the symmetry, so PBE0 was also started from the starting structure. That start ended within 20 meV per atom of the first, which is too near to rank them on these k-meshes. The first one's result is given.", "Band gap (PBE0): none, so it is a metal."]}, "run_times": {"this_calculation": ["The learned potential PET-OMat, first guess at the structure, which DFT may not use (2 atoms): 12 s on 4 vCPUs (AMD EPYC).", "r²SCAN single point, 32 runs (spin-polarised): from 4 s (2 atoms, 320 k-points) to 20 s (8 atoms, 864 k-points) on 4 vCPUs (AMD EPYC), summing to 4.9 min.", "r²SCAN single point (8 atoms, 500 k-points, spin-polarised, light settings): 16 s on 16 vCPUs (Intel Xeon).", "r²SCAN relaxation, 3 runs (2 atoms, spin-polarised): from 6 s (1,296 k-points, 4 steps) to 20 s (3,564 k-points, 10 steps) on 4 vCPUs (AMD EPYC), summing to 37 s.", "r²SCAN relaxation, 7 runs (spin-polarised): from 10 s (4 atoms, 800 k-points, 5 steps) to 71 s (8 atoms, 507 k-points, 11 steps) on 16 vCPUs (Intel Xeon), summing to 2.9 min.", "r²SCAN single point, 2 runs (2 atoms, spin-polarised, light settings): 6 s (1,960 k-points) and 8 s (2,178 k-points) on 4 vCPUs (AMD EPYC).", "PBE0 single point, 8 runs (spin-polarised): from 2.0 min (2 atoms, 2,000 k-points) to 8.3 min (4 atoms, 1,000 k-points) on 16 vCPUs, summing to 35 min.", "PBE0 relaxation, 6 runs (spin-polarised): from 5.7 min (2 atoms, 13×13×13 k-mesh, 3 steps) to 57 min (4 atoms, 1,000 k-points, 10 steps) on 16 vCPUs, summing to 2.3 h.", "Together these used 48 vCPU-hours."]}}